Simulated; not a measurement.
{"material": "amorphous Be₀.₇Y₀.₃O₁.₁₅ on monolayer MoS₂", "family": "amorphous insulators on monolayer channels", "design": {"channel": "MoS2", "host": "Be", "guest": "Y", "share": 0.3, "nitrogen": 0}, "what": "one periodic stack of amorphous Be₀.₇Y₀.₃O₁.₁₅ and monolayer MoS₂, with two interfaces", "formula": "Be46Mo12Y20H8O80S24", "method": "A stack is periodic, with one perfect trigonal prismatic sheet of 12 formula units between the two faces of a film of the insulator. The film was melted and quenched alone by the learned potential PET-MAD, with every mass set to 25 u, and four hydrogens on each face, which extra anions balance (two H₂O in an oxide). Restraints kept it within 21 Å, the anions apart, and each hydrogen on an anion near its face. That potential, with D3's dispersion, laid the sheet on the film and set the stack's height. Then r²SCAN+rVV10 relaxed its atoms for up to about eight steps at Γ, and r²SCAN at one other k-point lined up the sheet and the film's middle by the potentials at their atoms. The insulator's edges are medians over 6 cells of the glass alone, which PET-MAD quenched and r²SCAN relaxed. They are from PBE0 with 1/ε∞ of exact exchange, in one snapshot of PET-MAD's zero-point and 300 K vibrations. The sheet is cut from the 2H crystal, as r²SCAN+rVV10 relaxes that. Its edges are the free sheet's in HSE06, each moved as spin–orbit coupling moves r²SCAN's. The code is our DFT code, but for the crystal, the spin–orbit shifts and the glass's ε∞, which are VASP's.", "check_against_measurements": {"summary": "This method failed its check, against 20 barriers for holes by photoemission on MoS₂ and WS₂ of one or more layers. A change of insulator was 1.31 eV off (root mean square), where 0.5 was allowed and predicting no change gives 1.28. The values were 1.0 eV off, and the worst, one each of TiO₂ and ZnO, 2.5 eV. Three changes of channel on silica were 0.95 eV off, against 0.57. Six conduction edges by internal photoemission were from 0.4 eV too low to 1.4 eV too high. These figures are from before hydrogen was tethered to the anions in the melt. The channel's gap, which the barrier for electrons subtracts, is unchecked, as are the density, the permittivity and the bonds.", "properties": {}}, "caveats": ["The barriers rest on the dipoles of the film's faces, which the potential and the assumed amount of hydrogen set, and the standard errors leave that out. The potential feels no long-range field, and nothing keeps a film unpolarised. So a stack's barriers are for the film's middle, between faces whose own can differ by 2 eV. An insulator that is grown on a sheet may meet it quite differently, and its screening of the sheet's gap isn't included.", "A stack has a gap if r²SCAN gives it over 0.3 eV at its one k-point. The others are averaged in, and the mean is unsound if they are the majority.", "By our own rule, a cell is partly crystallised if its cations' strongest Bragg peak is over half a perfect crystal's. Glassy ones have 0.15 to 0.4 of it, and some lie between.", "The hybrid's gaps of these glasses can miss those of real films by about 2 eV either way. Silica's is 9.9 eV against a measured 8.9 (Afanas'ev and Stesmans, 2000).", "The quick quench leaves defects in some films, such as molecules of water, or silicon with under four anions."], "this_stack": {"electron_barrier_ev": 3.769, "hole_barrier_ev": 1.084, "r2scan_gap_at_one_k_point_ev": 1.779}, "mean_of_all_stacks": {"electron_barrier_ev": 3.649, "hole_barrier_ev": 1.206, "percent_with_a_gap": 100.0}, "partly_crystallised": false, "strongest_bragg_peak_of_the_cations": 0.126, "closest_pair_across_without_hydrogen": {"atoms": "S–Be", "angstrom": 2.37}, "hydrogens_on_no_anion": 0, "oxygens_with_two_or_more_hydrogens": 0, "quench_ps": 15.0, "structure_from_learned_potential": {"lattice_angstrom": [[11.0, 0.0, 0.0], [-5.5, 9.526, 0.0], [0.0, 0.0, 24.113]], "sites_fractional": [["Mo", 0.1602, 0.6978, 0.0626], ["S", 0.8276, 0.3662, 0.998], ["S", 0.8269, 0.3647, 0.1269], ["Mo", 0.3264, 0.0305, 0.0627], ["S", 0.9934, 0.6995, 0.999], ["S", 0.9942, 0.6977, 0.1276], ["Mo", 0.1611, 0.1979, 0.0633], ["S", 0.8278, 0.8653, 0.9986], ["S", 0.8254, 0.8652, 0.1275], ["Mo", 0.3242, 0.5301, 0.0623], ["S", 0.9949, 0.1991, 0.9993], ["S", 0.9936, 0.2008, 0.1266], ["Mo", 0.4933, 0.8677, 0.0618], ["S", 0.16, 0.5321, 0.9976], ["S", 0.1595, 0.5319, 0.1272], ["Mo", 0.4932, 0.3642, 0.0629], ["S", 0.1596, 0.0308, 0.9988], ["S", 0.1618, 0.0315, 0.1278], ["Mo", 0.6609, 0.6982, 0.0626], ["S", 0.326, 0.3638, 0.9983], ["S", 0.3273, 0.366, 0.1277], ["Mo", 0.8269, 0.0326, 0.0626], ["S", 0.4937, 0.6986, 0.9982], ["S", 0.4915, 0.6996, 0.1246], ["Mo", 0.661, 0.1993, 0.0619], ["S", 0.3253, 0.8647, 0.9975], ["S", 0.3268, 0.8647, 0.1271], ["Mo", 0.8273, 0.5314, 0.063], ["S", 0.4925, 0.1972, 0.9981], ["S", 0.494, 0.1974, 0.1269], ["Mo", 0.9941, 0.8651, 0.0636], ["S", 0.6609, 0.532, 0.9986], ["S", 0.6602, 0.5314, 0.1272], ["Mo", 0.994, 0.3669, 0.0624], ["S", 0.662, 0.0331, 0.9972], ["S", 0.6608, 0.0345, 0.1261], ["O", 0.3576, 0.3645, 0.6156], ["O", 0.0897, 0.6432, 0.7849], ["Be", 0.309, 0.6374, 0.647], ["O", 0.7099, 0.6542, 0.4536], ["Y", 0.2451, 0.0372, 0.7274], ["O", 0.3536, 0.9146, 0.7434], ["O", 0.4099, 0.4589, 0.7959], ["O", 0.7725, 0.8633, 0.5705], ["Be", 0.0247, 0.5656, 0.4904], ["O", 0.2281, 0.3277, 0.5209], ["O", 0.2664, 0.5369, 0.5922], ["Be", 0.0194, 0.0203, 0.296], ["Be", 0.4785, 0.7237, 0.2196], ["O", 0.9508, 0.101, 0.3337], ["O", 0.5198, 0.7131, 0.444], ["Be", 0.7114, 0.7103, 0.5969], ["O", 0.1466, 0.1126, 0.644], ["Be", 0.4835, 0.9243, 0.7062], ["O", 0.5283, 0.2469, 0.4903], ["O", 0.5762, 0.0783, 0.6743], ["O", 0.5089, 0.4395, 0.7077], ["O", 0.7963, 0.3248, 0.7447], ["O", 0.394, 0.9587, 0.2874], ["O", 0.9872, 0.0486, 0.2342], ["Be", 0.4043, 0.3347, 0.7565], ["Be", 0.9358, 0.0238, 0.8543], ["Be", 0.0864, 0.5665, 0.8401], ["O", 0.9062, 0.8455, 0.2918], ["O", 0.568, 0.0238, 0.8462], ["O", 0.4606, 0.8016, 0.6586], ["Be", 0.3098, 0.1949, 0.6157], ["Y", 0.6456, 0.977, 0.6022], ["O", 0.7658, 0.2769, 0.4482], ["O", 0.401, 0.6663, 0.3472], ["O", 0.1642, 0.8442, 0.5883], ["O", 0.3519, 0.9482, 0.4968], ["Y", 0.0017, 0.4814, 0.7176], ["O", 0.8657, 0.0715, 0.4445], ["Y", 0.7703, 0.1345, 0.3795], ["Y", 0.9952, 0.2515, 0.5062], ["Be", 0.4526, 0.545, 0.7404], ["Be", 0.6403, 0.4136, 0.3612], ["Be", 0.9228, 0.7461, 0.6905], ["Be", 0.224, 0.8323, 0.5348], ["Be", 0.1056, 0.4992, 0.5953], ["O", 0.2495, 0.8567, 0.389], ["O", 0.5115, 0.3927, 0.8754], ["O", 0.6013, 0.5169, 0.3367], ["O", 0.2751, 0.1843, 0.4457], ["O", 0.1846, 0.5126, 0.8548], ["Be", 0.4237, 0.1174, 0.5309], ["O", 0.2383, 0.233, 0.7468], ["O", 0.7588, 0.4272, 0.6318], ["O", 0.0544, 0.6587, 0.332], ["Be", 0.5251, 0.7073, 0.6794], ["O", 0.8504, 0.5249, 0.4872], ["Be", 0.2747, 0.3502, 0.4558], ["Be", 0.4851, 0.1021, 0.6325], ["Be", 0.1416, 0.7689, 0.6435], ["Y", 0.1821, 0.3214, 0.8225], ["O", 0.1689, 0.0677, 0.3255], ["Be", 0.4171, 0.2514, 0.8405], ["Be", 0.7812, 0.5671, 0.6112], ["O", 0.8436, 0.0933, 0.6639], ["Be", 0.4471, 0.2958, 0.4464], ["O", 0.8283, 0.991, 0.8096], ["O", 0.6881, 0.8364, 0.3587], ["O", 0.3322, 0.6177, 0.2407], ["O", 0.8549, 0.7216, 0.6331], ["Y", 0.721, 0.8666, 0.4828], ["Be", 0.8442, 0.4389, 0.4338], ["O", 0.1533, 0.635, 0.6499], ["Be", 0.539, 0.9888, 0.2681], ["Be", 0.4732, 0.4878, 0.6508], ["Be", 0.2442, 0.2121, 0.2977], ["O", 0.5883, 0.6996, 0.7398], ["Be", 0.8933, 0.2192, 0.6261], ["O", 0.5369, 0.2765, 0.3907], ["O", 0.5983, 0.6815, 0.2401], ["O", 0.9827, 0.3577, 0.3441], ["O", 0.133, 0.3249, 0.4248], ["Be", 0.0667, 0.405, 0.4003], ["O", 0.6911, 0.6528, 0.8264], ["O", 0.3554, 0.7784, 0.8243], ["O", 0.9691, 0.5697, 0.8756], ["O", 0.3982, 0.2671, 0.2793], ["Y", 0.0259, 0.9396, 0.5905], ["Be", 0.2357, 0.7994, 0.7889], ["Y", 0.6139, 0.8219, 0.8228], ["O", 0.0015, 0.8393, 0.4013], ["O", 0.047, 0.3224, 0.7525], ["Y", 0.798, 0.1249, 0.748], ["O", 0.2992, 0.1316, 0.5557], ["Be", 0.1577, 0.0068, 0.8509], ["O", 0.6796, 0.0795, 0.2977], ["O", 0.8394, 0.6776, 0.7422], ["Be", 0.7617, 0.5924, 0.4989], ["Y", 0.2763, 0.7303, 0.3018], ["O", 0.5486, 0.8803, 0.2315], ["Y", 0.794, 0.6975, 0.3651], ["Be", 0.5241, 0.5386, 0.8475], ["O", 0.3487, 0.5464, 0.6942], ["Y", 0.6139, 0.3068, 0.707], ["Y", 0.9382, 0.7277, 0.826], ["O", 0.2607, 0.1642, 0.8561], ["O", 0.5355, 0.117, 0.574], ["O", 0.1699, 0.901, 0.8106], ["Be", 0.5986, 0.2113, 0.4389], ["O", 0.5881, 0.9369, 0.5144], ["O", 0.5437, 0.0501, 0.4187], ["Y", 0.7487, 0.9289, 0.2713], ["Be", 0.2178, 0.1679, 0.513], ["O", 0.0177, 0.3642, 0.6385], ["Be", 0.3019, 0.4276, 0.5707], ["Be", 0.4633, 0.9335, 0.7968], ["Y", 0.376, 0.0714, 0.3553], ["Y", 0.1696, 0.3089, 0.6779], ["Be", 0.6988, 0.6603, 0.7618], ["Be", 0.0473, 0.2662, 0.3223], ["O", 0.711, 0.5817, 0.5579], ["O", 0.0161, 0.4994, 0.4255], ["Be", 0.3348, 0.6426, 0.854], ["O", 0.8032, 0.476, 0.373], ["Y", 0.7343, 0.3274, 0.5466], ["Be", 0.5331, 0.7477, 0.3825], ["Be", 0.0897, 0.7804, 0.3751], ["O", 0.018, 0.4606, 0.5379], ["Be", 0.501, 0.9717, 0.4767], ["O", 0.0025, 0.1775, 0.8785], ["Be", 0.5435, 0.5885, 0.4487], ["O", 0.1431, 0.7239, 0.4896], ["O", 0.0492, 0.0615, 0.5119], ["O", 0.9987, 0.9316, 0.8671], ["Y", 0.0574, 0.0611, 0.4131], ["O", 0.4017, 0.1612, 0.6592], ["O", 0.0832, 0.8324, 0.6878], ["O", 0.584, 0.9383, 0.7559], ["O", 0.4376, 0.4355, 0.4464], ["Be", 0.9615, 0.5083, 0.3576], ["O", 0.464, 0.2399, 0.7801], ["O", 0.1978, 0.3203, 0.3014], ["Be", 0.2477, 0.8378, 0.4515], ["Y", 0.4153, 0.5092, 0.2964], ["O", 0.5739, 0.6432, 0.6321], ["O", 0.8224, 0.187, 0.5684], ["O", 0.4671, 0.6378, 0.8719], ["H", 0.0289, 0.1406, 0.2181], ["H", 0.4149, 0.2363, 0.2442], ["H", 0.9368, 0.8152, 0.2599], ["H", 0.6365, 0.6433, 0.2139], ["H", 0.9411, 0.5263, 0.9113], ["H", 0.5289, 0.0262, 0.8815], ["H", 0.4994, 0.3832, 0.9147], ["H", 0.9338, 0.2056, 0.8848]]}, "structure_after_r2scan": {"lattice_angstrom": [[11.0, 0.0, 0.0], [-5.5, 9.526, 0.0], [0.0, 0.0, 24.113]], "sites_fractional": [["Mo", 0.1381, 0.7348, 0.0589], ["S", 0.8047, 0.4012, 0.9943], ["S", 0.8042, 0.4025, 0.124], ["Mo", 0.3031, 0.067, 0.0587], ["S", 0.972, 0.736, 0.9939], ["S", 0.971, 0.7354, 0.1236], ["Mo", 0.138, 0.2345, 0.0587], ["S", 0.8052, 0.9036, 0.9933], ["S", 0.8026, 0.9001, 0.1233], ["Mo", 0.3035, 0.5669, 0.058], ["S", 0.9707, 0.2366, 0.9954], ["S", 0.9715, 0.2353, 0.124], ["Mo", 0.471, 0.9023, 0.059], ["S", 0.1372, 0.5682, 0.9941], ["S", 0.1392, 0.5688, 0.1239], ["Mo", 0.4702, 0.401, 0.0578], ["S", 0.1374, 0.0681, 0.9936], ["S", 0.1381, 0.0679, 0.1234], ["Mo", 0.6378, 0.7351, 0.0574], ["S", 0.3029, 0.4003, 0.9928], ["S", 0.305, 0.4016, 0.1233], ["Mo", 0.8037, 0.0684, 0.0592], ["S", 0.4701, 0.736, 0.9934], ["S", 0.4706, 0.7329, 0.1215], ["Mo", 0.6382, 0.235, 0.059], ["S", 0.3039, 0.9009, 0.9937], ["S", 0.3043, 0.9012, 0.124], ["Mo", 0.8051, 0.5686, 0.0584], ["S", 0.4702, 0.2318, 0.9945], ["S", 0.4703, 0.235, 0.1233], ["Mo", 0.9711, 0.9023, 0.0586], ["S", 0.6387, 0.5687, 0.9931], ["S", 0.6376, 0.5676, 0.1218], ["Mo", 0.9714, 0.4027, 0.0596], ["S", 0.6379, 0.0685, 0.9941], ["S", 0.6373, 0.069, 0.1238], ["O", 0.365, 0.3542, 0.616], ["O", 0.0997, 0.6316, 0.7876], ["Be", 0.3143, 0.6269, 0.6483], ["O", 0.715, 0.6465, 0.4532], ["Y", 0.2521, 0.0243, 0.729], ["O", 0.3615, 0.9018, 0.7453], ["O", 0.4144, 0.4472, 0.7976], ["O", 0.7769, 0.8553, 0.5722], ["Be", 0.0287, 0.5563, 0.492], ["O", 0.2321, 0.3172, 0.5219], ["O", 0.2733, 0.5277, 0.5928], ["Be", 0.0226, 0.019, 0.2954], ["Be", 0.4801, 0.7288, 0.2195], ["O", 0.9559, 0.0982, 0.3339], ["O", 0.5251, 0.7067, 0.4444], ["Be", 0.7163, 0.7022, 0.5979], ["O", 0.1514, 0.1031, 0.6443], ["Be", 0.4905, 0.912, 0.7072], ["O", 0.5326, 0.2375, 0.491], ["O", 0.5814, 0.0672, 0.6759], ["O", 0.5117, 0.4266, 0.7089], ["O", 0.8054, 0.3159, 0.7442], ["O", 0.3984, 0.9559, 0.2891], ["O", 0.9842, 0.0477, 0.2329], ["Be", 0.4102, 0.3226, 0.7583], ["Be", 0.9431, 0.0089, 0.8572], ["Be", 0.0933, 0.554, 0.8429], ["O", 0.9106, 0.8442, 0.2914], ["O", 0.5787, 0.018, 0.8454], ["O", 0.4671, 0.7905, 0.6595], ["Be", 0.3141, 0.1832, 0.6164], ["Y", 0.6521, 0.9679, 0.6032], ["O", 0.7702, 0.2697, 0.4485], ["O", 0.4083, 0.6637, 0.3466], ["O", 0.17, 0.8354, 0.5894], ["O", 0.358, 0.9379, 0.4978], ["Y", 0.0138, 0.471, 0.7199], ["O", 0.8707, 0.0639, 0.4453], ["Y", 0.7744, 0.1271, 0.3812], ["Y", 0.0004, 0.2429, 0.5077], ["Be", 0.455, 0.5326, 0.7415], ["Be", 0.6436, 0.4091, 0.3617], ["Be", 0.929, 0.7351, 0.6911], ["Be", 0.2295, 0.8228, 0.5359], ["Be", 0.1121, 0.4896, 0.5967], ["O", 0.2531, 0.8501, 0.3903], ["O", 0.5189, 0.3804, 0.8767], ["O", 0.6047, 0.5126, 0.3358], ["O", 0.28, 0.1749, 0.4458], ["O", 0.1918, 0.5004, 0.8588], ["Be", 0.4289, 0.1081, 0.5321], ["O", 0.244, 0.219, 0.7493], ["O", 0.7571, 0.4161, 0.6313], ["O", 0.057, 0.6533, 0.3332], ["Be", 0.5295, 0.695, 0.6808], ["O", 0.8537, 0.5158, 0.4889], ["Be", 0.279, 0.3433, 0.4569], ["Be", 0.4905, 0.0908, 0.6339], ["Be", 0.147, 0.7586, 0.6443], ["Y", 0.1882, 0.3079, 0.8251], ["O", 0.1735, 0.0651, 0.3238], ["Be", 0.4251, 0.2379, 0.8419], ["Be", 0.7845, 0.5582, 0.611], ["O", 0.8488, 0.0828, 0.6659], ["Be", 0.4519, 0.2882, 0.4476], ["O", 0.8359, 0.9798, 0.8126], ["O", 0.6933, 0.8329, 0.3588], ["O", 0.3349, 0.6206, 0.24], ["O", 0.8619, 0.7123, 0.6336], ["Y", 0.7285, 0.8589, 0.4841], ["Be", 0.8477, 0.4322, 0.4348], ["O", 0.1584, 0.6244, 0.6507], ["Be", 0.5439, 0.9892, 0.2687], ["Be", 0.4852, 0.4741, 0.6502], ["Be", 0.2503, 0.2102, 0.2965], ["O", 0.5928, 0.6858, 0.7408], ["Be", 0.9007, 0.2094, 0.6283], ["O", 0.5414, 0.2711, 0.3913], ["O", 0.5988, 0.6836, 0.2375], ["O", 0.9897, 0.356, 0.3445], ["O", 0.1378, 0.3181, 0.4253], ["Be", 0.073, 0.4008, 0.4012], ["O", 0.6963, 0.6386, 0.8272], ["O", 0.3657, 0.7666, 0.8269], ["O", 0.9714, 0.555, 0.8766], ["O", 0.4038, 0.2689, 0.2774], ["Y", 0.0301, 0.9306, 0.591], ["Be", 0.2453, 0.7877, 0.7914], ["Y", 0.6212, 0.8081, 0.8237], ["O", 0.005, 0.8342, 0.4013], ["O", 0.0527, 0.3091, 0.7562], ["Y", 0.8044, 0.1147, 0.75], ["O", 0.3026, 0.1205, 0.5561], ["Be", 0.1651, 0.9925, 0.8531], ["O", 0.684, 0.0768, 0.2989], ["O", 0.8452, 0.6663, 0.7428], ["Be", 0.7649, 0.5838, 0.4992], ["Y", 0.2793, 0.7278, 0.3042], ["O", 0.5558, 0.8866, 0.229], ["Y", 0.7986, 0.6926, 0.3648], ["Be", 0.5312, 0.5263, 0.8489], ["O", 0.3485, 0.5368, 0.6974], ["Y", 0.6207, 0.2957, 0.7076], ["Y", 0.9455, 0.7149, 0.8261], ["O", 0.2697, 0.1499, 0.8593], ["O", 0.5406, 0.107, 0.5752], ["O", 0.1777, 0.8885, 0.8123], ["Be", 0.6032, 0.2046, 0.4393], ["O", 0.5985, 0.9335, 0.5145], ["O", 0.5476, 0.0431, 0.419], ["Y", 0.7509, 0.9261, 0.2724], ["Be", 0.2216, 0.1575, 0.5135], ["O", 0.027, 0.3538, 0.6404], ["Be", 0.3082, 0.4179, 0.5715], ["Be", 0.4725, 0.921, 0.7977], ["Y", 0.3775, 0.0662, 0.3577], ["Y", 0.1783, 0.2984, 0.6804], ["Be", 0.7036, 0.6461, 0.7625], ["Be", 0.0527, 0.2637, 0.3229], ["O", 0.715, 0.5766, 0.558], ["O", 0.0192, 0.4918, 0.4269], ["Be", 0.3431, 0.6301, 0.8571], ["O", 0.8065, 0.4716, 0.3742], ["Y", 0.7397, 0.3165, 0.5474], ["Be", 0.5388, 0.7432, 0.3832], ["Be", 0.0929, 0.7737, 0.3767], ["O", 0.0221, 0.451, 0.5397], ["Be", 0.5077, 0.9646, 0.4773], ["O", 0.0108, 0.1608, 0.8832], ["Be", 0.548, 0.5817, 0.4495], ["O", 0.1477, 0.7145, 0.4906], ["O", 0.0526, 0.0517, 0.512], ["O", 0.0057, 0.9162, 0.8699], ["Y", 0.0615, 0.0559, 0.4135], ["O", 0.4058, 0.1492, 0.6602], ["O", 0.0897, 0.8205, 0.6897], ["O", 0.5918, 0.9242, 0.7567], ["O", 0.4422, 0.428, 0.4479], ["Be", 0.9651, 0.502, 0.3586], ["O", 0.4721, 0.2295, 0.7816], ["O", 0.2026, 0.318, 0.3006], ["Be", 0.2534, 0.8284, 0.4527], ["Y", 0.4198, 0.5071, 0.2948], ["O", 0.5795, 0.6309, 0.6338], ["O", 0.8294, 0.1782, 0.5704], ["O", 0.4754, 0.6247, 0.8756], ["H", 0.0255, 0.1425, 0.2196], ["H", 0.4246, 0.2318, 0.245], ["H", 0.943, 0.8122, 0.2605], ["H", 0.6386, 0.6472, 0.2111], ["H", 0.9313, 0.5021, 0.9098], ["H", 0.5399, 0.0244, 0.8803], ["H", 0.4958, 0.3689, 0.9154], ["H", 0.941, 0.1891, 0.8855]]}, "definitions": "The barrier for holes is the channel's valence edge less the insulator's, and that for electrons is the insulator's conduction edge less the channel's. By our own rule, the glass's valence edge passes over one filled level for every 20 anions, which in oxides usually puts it 0.2 to 0.7 eV under the highest, and with nitrogen can put it further. Its conduction edge passes over up to as many empty levels that are spread over fewer than ten atoms.", "run_times": ["r²SCAN and HSE06 on the channel in our DFT code, 2 runs (3 to 12 atoms): 8 to 30 s each on 16 vCPUs (AMD EPYC, Intel Xeon).", "melt, quench and vibrations of the glass with PET-MAD, 6 runs (129 atoms): 2,192 to 3,341 s each on 4 vCPUs (AMD EPYC).", "r²SCAN relaxation of the glass in our DFT code, 6 runs (129 atoms): 73 to 225 s each on 16 vCPUs (AMD EPYC, Intel Xeon).", "levels of the glass in our DFT code, once with HSE06 and twice with dielectric-dependent PBE0, 6 runs (129 atoms): 179 to 435 s each on 16 vCPUs (AMD EPYC, Intel Xeon).", "melt and quench of the film with PET-MAD, 16 runs (154 atoms): 1,978 to 3,199 s each on 4 vCPUs (AMD EPYC).", "relaxation of the sheet on the film with PET-MAD and D3, 16 runs (190 atoms): 588 to 1,323 s each on 4 vCPUs (AMD EPYC).", "r²SCAN+rVV10 relaxation of the stack in our DFT code, 16 runs (190 atoms): 67 to 285 s each on 16 vCPUs (AMD EPYC)."]}